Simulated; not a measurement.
{"formula": "Ag3SI", "space_group": "R3", "property": "electric field gradients and quadrupole couplings", "method": {"name": "r²SCAN", "program": "dft", "known_error": "In our tests on 74 crystals, 83 quadrupole couplings of various elements lay typically 10% from the measured ones, and within 25% four times in five, though small ones can be far off."}, "notes": ["The gradients are for atoms at rest. Vzz is the tensor's principal value of largest size. A coupling is the size of eQVzz/h, for the isotope's tabulated quadrupole moment Q (Stone, IAEA, INDC(NDS)-0833, 2021).", "Spin–orbit coupling is left out, which can move the gradients at and beside I. In our tests it moved some heavy elements' by next to nothing, and Bi's in Bi₂Se₃ by over half.", "The remaining notes are on the crystal's structure and ground state.", "A real form can lie above another if it is made at high pressure or temperature. DFT can also misrank two forms, as r²SCAN puts rutile above anatase, and hcp Co above bcc.", "r²SCAN puts Cu's and Ag's filled d levels too high, so such a compound's gap is typically 0.6 to 1.1 eV too narrow, and can close.", "With spin–orbit coupling a gap in r²SCAN is usually too narrow, so it needn't be nearer the real one than the gap without."], "caution": "The crystal's structure or ground state is in some doubt; see the notes after the results.", "values": {"sites": {"Ag": {"Vzz_1e21_V_per_m2": -10.9, "asymmetry": 0.23}, "S": {"Vzz_1e21_V_per_m2": 2.24, "asymmetry": 0.0, "isotope": "33S", "quadrupole_coupling_size_MHz": 3.75, "highest_NQR_line_MHz": 1.88}, "I": {"Vzz_1e21_V_per_m2": -1.78, "asymmetry": 0.0, "Vzz_axis": "along c", "isotope": "127I", "quadrupole_coupling_size_MHz": 29.6, "highest_NQR_line_MHz": 8.87}}}, "structure": {"cell": {"a": 6.919, "c": 8.551}, "sites": [["Ag", "9b", 0.0536, 0.4614, 0], ["S", "3a", 0, 0, 0.5562], ["I", "3a", 0, 0, 0.0146]], "relaxed_in": "r²SCAN", "starting_structure": "a measured one from the Crystallography Open Database"}, "ground_state": {"method": "r²SCAN", "program": "dft", "energy_above_hull_meV_per_atom": 31, "magnetic_order": "none"}, "notes_on_the_results": {"notes": ["By Löwdin's projections, I's p orbital along the axis of Vzz holds 1.83 electrons, and the two across it 1.82 each on average. These counts move charge from anions to cations, so they compare only between sites with like neighbours, and to about 0.03 electron. In our tests an imbalance of under 0.2 electron followed the gradient poorly.", "The remaining notes are on the crystal's structure and ground state.", "Another structure of this formula, one from the Materials Project in space group P2_1, lies 10 meV per atom below the crystal."]}, "run_times": {"this_property": ["r²SCAN single point with electric field gradients (5 atoms, 432 k-points): 14 s on 4 vCPUs (AMD EPYC).", "r²SCAN single point (5 atoms, 432 k-points): 19 s on 4 vCPUs (AMD EPYC).", "Together these used 2.2 vCPU-minutes."]}}